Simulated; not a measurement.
{"title": "Diffusion of Na through Al₃Sc, by Al vacancies", "series": ["Guests in Al₃Sc, on the Al site", "Na in intermetallic compounds, on a host atom's site"], "method": "Plane-wave PAW DFT in our DFT code, in a neutral periodic cell of the ideal crystal, of fixed size, at 0 K, with no zero-point energy or spin–orbit coupling. The learned potential PET-OMat-S 1.0 proposed starting structures, and gives none of the values. r²SCAN relaxed them with quicker settings: a 2×2×2 k-mesh, a smearing of 0.2 eV, coarser grids, larger cores for a host's late metals, and plane waves that fade out around 390 eV. r²SCAN's energies are single points at those structures, on a 6×6×6 mesh (interpolated from a coarser one) with that cutoff at 390 eV and a search for lower electronic and magnetic states, and are extrapolated from a smearing of 0.1 eV to none. PBEsol, RPBE and optB86b-vdW gave single points on the coarse mesh, with spin only where r²SCAN has moments and with those structures stretched to each one's own lattice, and take r²SCAN's correction for the mesh.", "search": "The potential found 8 forms and tried 26 paths between them. r²SCAN then made 9 relaxations, screened the saddles that could matter by single points, and made 6 climbing-image elastic bands, from bent starts. No saddle's vibrations were calculated. The search allows one vacancy, within 5.3 Å of the guest, and at most one host atom on a wrong site, so it leaves out clusters of vacancies. This is diffusion through the perfect lattice, while in a real film grain boundaries are often much faster.", "definitions": "The migration barrier is the highest saddle of the lowest path found on which the guest can travel without end, over the defect's lowest form. The pair has to travel as a whole, so the vacancy must also get round the guest, or leave it and come back. A binding energy is positive where the two attract. The activation energies are the highest saddle over the lone guest on its site, with and without the cost of making the vacancy, and hold at low temperature while few guests are paired. But where a vacancy costs less than the binding energy, most guests on these sites are paired in equilibrium, so the one with equilibrium vacancies counts from the pair, and equals the migration barrier. Clusters aren't allowed for. A guest that prefers another sort of site has to pay that difference too. A removed host atom goes to a reservoir at either of two limits. Each is where the host meets that pure element (face-centred cubic Al; hexagonal close-packed Sc) or, if that comes first, where the other element's vacancies cost nothing. Each method has its own limits, which are named as in r²SCAN. These are outer bounds, which ignore antisites, the host's other compounds and any that the guest would form. A relaxation volume is by how much the defect would swell a free crystal, and directions are on the conventional cell's three axes.", "known_errors": "Against measurements, the main method's activation energies with equilibrium vacancies, taken at a pure element's chemical potential or midway between the two and not at these records' narrower limits, were 51% off on average (2.25 eV, and at worst 101% too high, for Mo in MoSi₂) for 10 cases in TiC, ZrC, NbC, NiAl, MoSi₂, TiSi₂, CoSi₂ and TiN, and 9 were too high. That misses our mark for the values. The other functionals erred alike. The cell's size and the search's limits explain a part. The rest, which wasn't tested, is probably that real samples are off stoichiometry, and diffuse by clusters of defects or along boundaries. So diffusion in a real film may be many decades faster. The barrier wasn't checked apart from the other terms. In tests, a final mesh 1.6 times as dense moved 9 barriers by 0.01 eV on average (0.4% of their size, and 0.03 eV at most), and 21 vacancies' formation energies by 0.03 eV on average (1.4% of their size, and 0.13 eV at most). Cells of twice the size moved 14 barriers by 0.09 eV on average (3.0% of their size, and 0.39 eV at most), and 12 vacancies' formation energies by 0.07 eV on average (2.3% of their size, and 0.29 eV at most). VASP in our DFT code's place moved 7 barriers by 0.01 eV on average (0.3% of their size, and 0.02 eV at most), and 4 vacancies' formation energies by 0.01 eV on average (0.3% of their size, and 0.02 eV at most). The search can miss a lower path or form. Of 53 routes that a test searched again, twice as hard and with other potentials, 4 ended with a saddle or a resting form over 0.1 eV lower, and 2 with one that much higher, by up to 23% of the barrier. Binding energies are less sure in proportion. The denser mesh moved 7 of them by 0.03 eV on average (9% of their size, and 0.06 eV at most), and the larger cells moved 10 by 0.04 eV (10%, and 0.14 eV at most).", "host": {"name": "Al₃Sc", "structure": "Cu₃Au type", "space_group": "Pm-3m (221)", "r²SCAN lattice constants, Å": [4.087, 4.087, 4.087], "r²SCAN bulk modulus, GPa": 94, "supercell": "108 sites, at least 12.26 Å from their images", "formation energy, eV per atom": {"r²SCAN": -0.49, "PBEsol": -0.47, "RPBE": -0.44, "optB86b-vdW": -0.48}, "r²SCAN mean Bader charges, e": {"Al": -0.42, "Sc": 1.25}, "r²SCAN chemical potentials, in eV from the pure elements'": {"Al-rich": {"Al": 0.0, "Sc": -1.97}, "Sc-rich": {"Al": -0.66, "Sc": 0.0}}}, "values": {"migration barrier, eV": {"r²SCAN": 1.12, "PBEsol": 1.03, "RPBE": 0.98, "optB86b-vdW": 0.96}, "vacancy's formation energy, eV": {"against pure Al": {"r²SCAN": 1.51, "PBEsol": 1.57, "RPBE": 1.35, "optB86b-vdW": 1.45}, "Al-rich": {"r²SCAN": 1.51, "PBEsol": 1.57, "RPBE": 1.35, "optB86b-vdW": 1.45}, "Sc-rich": {"r²SCAN": 0.86, "PBEsol": 0.94, "RPBE": 0.76, "optB86b-vdW": 0.81}}, "activation energy with equilibrium vacancies, eV": {"Al-rich": {"r²SCAN": 2.58, "PBEsol": 2.56, "RPBE": 2.28, "optB86b-vdW": 2.41}, "Sc-rich": {"r²SCAN": 1.93, "PBEsol": 1.93, "RPBE": 1.7, "optB86b-vdW": 1.77}}, "binding energy of the lowest pair, eV": {"r²SCAN": 0.05, "PBEsol": 0.04, "RPBE": 0.04, "optB86b-vdW": 0.0}, "activation energy at a fixed concentration of vacancies, eV": {"r²SCAN": 1.07, "PBEsol": 0.99, "RPBE": 0.93, "optB86b-vdW": 0.95}, "r²SCAN binding energy of a pair 5.01 Å apart, partly with the quicker settings, eV": -0.06, "the path's highest hop that moves the guest": {"in which": "the guest moves 2.29 Å", "its top over the lowest pair, eV": {"r²SCAN": 0.25, "PBEsol": 0.25, "RPBE": 0.23, "optB86b-vdW": 0.25}}, "directions": "That barrier is for travel in all three dimensions.", "agreement": "r²SCAN, PBEsol, RPBE and optB86b-vdW put the migration barrier from 0.96 to 1.12 eV, a spread of 14% of r²SCAN's value."}, "rates": {"about": "Each is log₁₀ of a rate in s⁻¹, as ν exp(−E/kT) with that functional's energy. ν is 5 THz, the frequency in a sine-shaped well of the limiting hop's r²SCAN height, length and mass. That leaves out the entropy and the number of equivalent hops, which can add two or more decades, and an error of 0.1 eV is 0.75 decades at 400 °C.", "one pair's passages over the highest saddle": {"100 °C": {"r²SCAN": -2.4, "PBEsol": -1.2, "RPBE": -0.5, "optB86b-vdW": -0.2}, "400 °C": {"r²SCAN": 4.3, "PBEsol": 5.0, "RPBE": 5.4, "optB86b-vdW": 5.5}, "800 °C": {"r²SCAN": 7.4, "PBEsol": 7.9, "RPBE": 8.1, "optB86b-vdW": 8.2}}}, "the lowest form, in r²SCAN": {"form": "The guest is on a site of Al, 0.3 Å from its centre. Empty site: Al (2.6 Å from the guest).", "guest's nearest atoms' distances, Å": {"Al": [2.84, 2.84, 2.92, 2.94, 3.06, 3.06, 3.16], "Sc": [2.9, 2.9, 3.08, 3.08]}, "guest's Bader charge, e": 0.7, "guest's Bader volume, Å³": 8.3, "guest's moment, μB": 0.0, "relaxation volume, Å³": 9.1, "atoms around the guest (x y z from it, Å)": "Al 2.15 0.20 1.85; Al -2.15 0.20 1.85; Sc 2.16 -1.92 -0.26; Sc -2.16 -1.92 -0.26; Al 0.00 2.28 1.83; Al 0.00 -1.90 -2.25; Al 2.05 0.17 -2.27; Al -2.05 0.17 -2.27; Sc 2.08 2.26 -0.22; Sc -2.08 2.26 -0.22; Al 0.00 2.21 -2.26"}, "the highest saddle, in r²SCAN": {"on a hop in which": "an atom of Al moves 2.81 Å", "that atom's nearest atoms' distances, Å": {"Al": [2.57, 2.57, 3.09, 3.3], "Sc": [2.75, 2.75], "Na": [2.92]}, "guest's nearest atoms' distances, Å": {"Al": [2.9, 2.92, 2.92, 2.95, 2.95, 2.97, 3.01, 3.01], "Sc": [2.94, 2.94, 3.0, 3.0]}, "guest's Bader charge, e": 0.7, "guest's Bader volume, Å³": 7.8, "guest's moment, μB": 0.0, "relaxation volume, Å³": 12.3, "atoms around the guest (x y z from it, Å)": "Al -2.09 0.00 2.02; Al 2.05 0.00 -2.08; Al 0.90 0.00 2.78; Sc 2.05 -2.11 -0.04; Sc 2.05 2.11 -0.04; Al -0.03 -2.07 -2.10; Al -0.03 2.07 -2.10; Al -2.11 0.00 -2.10; Sc -2.13 2.10 -0.06; Sc -2.13 -2.10 -0.06; Al -0.06 -2.25 1.99; Al -0.06 2.25 1.99"}, "path": {"about": "Energies here are r²SCAN's with the quicker settings, over form A, which is the lowest with the final ones. These hops can be repeated without end, and each round advances the guest by 2.36 Å along [1 -1 1] on average.", "forms": {"A": {"energy, eV": 0.0, "form": "The guest is on a site of Al, 0.3 Å from its centre. Empty site: Al (2.6 Å from the guest)."}, "B": {"energy, eV": 0.1, "form": "The guest is on a site of Al, 0.01 Å from its centre. Empty site: Al (4.1 Å from the guest)."}, "C": {"energy, eV": 0.17, "form": "The guest is on a site of Al, 0.0 Å from its centre. Empty site: Al (4.1 Å from the guest)."}}, "hops": [{"from": "A", "to": "B", "in which": "an atom of Al moves 2.81 Å", "top, eV": 1.09}, {"from": "B", "to": "A", "in which": "an atom of Al moves 2.81 Å", "top, eV": 1.09}, {"from": "A", "to": "C", "in which": "an atom of Al moves 2.75 Å", "top, eV": 0.97}, {"from": "C", "to": "A", "in which": "an atom of Al moves 2.75 Å", "top, eV": 0.97}, {"from": "A", "to": "A", "in which": "the guest moves 2.29 Å", "top, eV": 0.25}]}, "run_times": ["r²SCAN relaxation of the perfect supercell, in our DFT code (108 atoms): 33 s on 16 vCPUs (AMD EPYC).", "r²SCAN single points at the full cutoff, on the fine mesh with a search for lower electronic states, and on the coarse mesh, in our DFT code, 9 runs (107 to 108 atoms): 270 to 1,926 s each on 16 vCPUs (AMD EPYC, Intel Xeon).", "single points in PBEsol, RPBE, optB86b-vdW, in our DFT code, 4 runs (107 to 108 atoms): 71 to 1,334 s each on 8 vCPUs (AMD EPYC, Intel Xeon).", "relaxations of a reference crystal or molecule in each functional, in our DFT code, 8 runs (1 to 4 atoms): 5 to 22 s each on 8 vCPUs (AMD EPYC, Intel Xeon).", "a search for forms and paths with the learned potential PET-OMat-S 1.0, which only proposes structures (107 atoms): 107 s on 8 vCPUs (AMD EPYC).", "a stretch of the search for the lowest path, which is many r²SCAN relaxations and elastic bands, in our DFT code (107 atoms): 1,299 s on 16 vCPUs (Intel Xeon).", "a search for single sites' forms with the learned potential PET-OMat-S 1.0, which only proposes structures, 2 runs (107 to 108 atoms): 31 to 114 s each on 4 vCPUs (AMD EPYC, Intel Xeon).", "r²SCAN relaxations of one site, in our DFT code, 2 runs (107 to 108 atoms): 36 to 89 s each on 8 vCPUs (AMD EPYC)."]}